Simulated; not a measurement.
{"formula": "Na5VO5", "space_group": "Pbcm", "property": "spin–orbit splittings at the band edges", "method": {"name": "r²SCAN with spin–orbit coupling", "program": "dft", "known_error": "In our tests on 11 semiconductors with no atom heavier than tellurium, r²SCAN's split-off energies were typically 5% under the measured ones (in Carrier and Wei, arXiv:cond-mat/0403409), while its gaps are usually too narrow, and its spin splittings have had only one test against measurement (Sakano et al., arXiv:1205.3005)."}, "notes": ["The bands, and so the gap, were made self-consistent with spin–orbit coupling, with no atom moved.", "The crystal has an inversion, which with time reversal keeps every level twofold, so no band's spins are split.", "Coordinates of k are in the reciprocal axes of the conventional cell.", "The remaining notes are on the crystal's structure and ground state.", "In our tests on thirteen oxides of pentavalent V, the gap in r²SCAN was from 13% narrower than the measured one to 30% wider, and more often wider."], "caution": "The crystal's structure or ground state is in some doubt; see the notes after the results.", "values": {"r²SCAN_gap_without_the_coupling_eV": 2.47, "r²SCAN_gap_with_the_coupling_eV": 2.47, "valence_top_at": "zone-boundary point k = (0.5, 0, 0)", "conduction_bottom_at": "near k = (0.5, 0, 0.46)", "valence_spin_splitting_meV": 0, "valence_spin_splitting_coefficient_α_eV_Å": 0, "conduction_spin_splitting_meV": 0, "conduction_spin_splitting_coefficient_α_eV_Å": 0}, "structure": {"cell": {"a": 5.742, "b": 15.951, "c": 6.564}, "sites": [["Na", "4c", 0.0209, 0.25, 0], ["Na", "4d", 0.1754, 0.0839, 0.25], ["Na", "4d", 0.5061, 0.2307, 0.25], ["Na", "8e", 0.2805, 0.5814, 0.0145], ["V", "4d", 0.2877, 0.4071, 0.25], ["O", "4d", -0.0089, 0.9461, 0.25], ["O", "4d", 0.1404, 0.6726, 0.25], ["O", "4d", 0.4812, 0.4887, 0.25], ["O", "8e", 0.3448, 0.1532, 0.5391]], "relaxed_in": "r²SCAN", "starting_structure": "a calculated one from the Materials Project"}, "ground_state": {"method": "r²SCAN", "program": "dft", "energy_above_hull_meV_per_atom": 0, "magnetic_order": "none"}, "notes_on_the_results": {"notes": ["Without the coupling, neither edge is a threefold level that lies clear of the other bands, so no split-off energy is given.", "The remaining notes are on the crystal's structure and ground state.", "Learned potentials relaxed some other structures of this formula and put them higher, and DFT didn't calculate them, so one may still be lower."]}, "run_times": {"this_property": ["r²SCAN+SOC single point with band energies (44 atoms, 18 k-points, with a search for the band edges over many further k-points): 43 s on 16 vCPUs (AMD EPYC)."]}}